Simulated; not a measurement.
{"formula": "PrPtF7", "space_group": "P2_1/c", "property": "band gap under pressure", "method": {"name": "r²SCAN, from cells of slightly less and more volume with the shape and atoms relaxed, at 0 K", "program": "our DFT code", "known_error": "In our tests of r²SCAN on nine mostly stiff crystals without moments, the gap's dE/d ln V was on average 1.0 eV from the measured one and its dE/dP 7 meV per GPa, though a soft crystal's error per GPa can be many times that; none of those tests used our PAW files with 4f in the core."}, "notes": ["With 4f held in the core, the band edges are those of the other electrons, and the real crystal may have a 4f level between them.", "The slopes leave out spin–orbit coupling, which can change them.", "The remaining notes are on the crystal's structure and ground state.", "Pr is calculated as trivalent, with its 4f electrons held in the core, so their moment and levels are left out. Its PAW file is pslibrary's, regenerated with an added f projector that was set by agreement with VASP.", "Pr's filled 4f level can really lie above the anions' bands, and narrow the gap greatly.", "The gap in r²SCAN is usually too narrow, unless a real 4f level lies inside it.", "With spin–orbit coupling a gap in r²SCAN is usually too narrow, so it needn't be nearer the real one than the gap without.", "The ground state's values with spin–orbit coupling are our DFT code's without it, plus the changes that VASP finds in r²SCAN, since our DFT code can't add it with our PAW files that hold 4f electrons in the core."], "caution": "Some of these results are doubtful; see the notes after them.", "values": {"gap_slope_with_pressure_meV_per_GPa": 22.9, "gap_slope_with_log_volume_eV": -0.97, "least_direct_gap_slope_with_log_volume_eV": -1.26, "hydrostatic_bulk_modulus_GPa": 42.3}, "structure": {"cell": {"a": 9.177, "b": 5.573, "c": 12.301, "beta": 118.47}, "sites": [["Pr", "4e", 0.1889, 0.2386, 0.2635], ["Pt", "4e", 0.2731, 0.7442, 0.0418], ["F", "4e", 0.033, 0.7422, 0.9511], ["F", "4e", 0.0383, 0.6097, 0.7294], ["F", "4e", 0.261, 0.5628, 0.1716], ["F", "4e", 0.2723, 0.036, 0.1271], ["F", "4e", 0.2801, 0.0523, 0.4616], ["F", "4e", 0.2898, 0.5704, 0.4148], ["F", "4e", 0.4871, 0.2358, 0.3638]], "relaxed_in": "r²SCAN", "starting_structure": "a calculated one from the Materials Project"}, "ground_state": {"method": "r²SCAN", "program": "our DFT code", "energy_above_hull_meV_per_atom": 0, "band_gap_eV": 3.07, "band_gap_with_spin_orbit_eV": 2.84, "magnetic_order_without_4f_moments": "none"}, "notes_on_the_results": {"notes": ["With 2% less and more volume (steps of 0.02 in ln V), and the shape and atoms relaxed, the pressure changes by +0.86 and −0.83 GPa, which is a bulk modulus of 42.3 GPa. Each 1% of volume changes a by 0.16%, b by 0.74% and c by 0.05%, and the angles too.", "The r²SCAN gap changes by +20 meV when squeezed and by −19 meV when stretched, so dE/d ln V is −0.97 eV and dE/dP is 22.9 meV per GPa.", "The least direct gap changes by +27 meV when squeezed and by −24 meV when stretched, so its dE/d ln V is −1.26 eV and its dE/dP is 29.9 meV per GPa.", "A slope of under 1 eV in the volume is within the method's error, so even its sign is unsure.", "The remaining notes are on the crystal's structure and ground state.", "The ground state's band edges weren't searched for again with spin–orbit coupling, so its gap with that may be too wide."]}, "run_times": {"this_property": ["Our DFT code, r²SCAN relaxation in a fixed cell, 9 runs (36 atoms, 72 k-points): from 49 s (4 steps) to 1.7 min (5 steps) on 16 vCPUs (Intel Xeon), summing to 11 min.", "Our DFT code, r²SCAN single point with band energies, 3 runs (36 atoms, 24 k-points): from 16 s (bands at 33 k-points) to 24 s (bands at 34 k-points) on 16 vCPUs, summing to 63 s.", "Together these used 3.2 vCPU-hours."]}}